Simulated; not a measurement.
{"formula": "Li2HfBr6", "space_group": "P-31c", "property": "electric field gradients and quadrupole couplings", "method": {"name": "r²SCAN+rVV10", "program": "dft", "known_error": "In our tests on 74 crystals, 83 quadrupole couplings of various elements lay typically 10% from the measured ones, and within 25% four times in five, though small ones can be far off."}, "notes": ["The gradients are for atoms at rest. Vzz is the tensor's principal value of largest size. A coupling is the size of eQVzz/h, for the isotope's tabulated quadrupole moment Q (Stone, IAEA, INDC(NDS)-0833, 2021). A site's number counts its element's sites in the structure's order.", "Spin–orbit coupling is left out, which can move the gradients at and beside Hf. In our tests it moved some heavy elements' by next to nothing, and Bi's in Bi₂Se₃ by over half.", "The remaining notes are on the crystal's structure and ground state.", "The gap of a halide in r²SCAN+rVV10 is typically 25 to 35% too narrow, by our tests.", "With spin–orbit coupling a gap in r²SCAN+rVV10 is usually too narrow, so it needn't be nearer the real one than the gap without."], "structure": {"cell": {"a": 6.638, "c": 12.445}, "sites": [["Li", "2a", 0, 0, 0.25], ["Li", "2c", "1/3", "2/3", 0.25], ["Hf", "2d", "2/3", "1/3", 0.25], ["Br", "12i", 0.012, 0.3448, 0.6288]], "relaxed_in": "r²SCAN+rVV10", "starting_structure": "a guess, made by putting other elements into another crystal's structure, and relaxing or resizing it with learned potentials"}, "values": {"sites": {"Li1": {"Vzz_1e21_V_per_m2": -0.005, "asymmetry": 0.0, "isotope": "7Li", "quadrupole_coupling_size_MHz": 0.0049, "highest_NQR_line_MHz": 0.0024}, "Li2": {"Vzz_1e21_V_per_m2": -0.005, "asymmetry": 0.0, "isotope": "7Li", "quadrupole_coupling_size_MHz": 0.0051, "highest_NQR_line_MHz": 0.0025}, "Hf": {"Vzz_1e21_V_per_m2": 0.23, "asymmetry": 0.0, "isotope": "177Hf", "quadrupole_coupling_size_MHz": 19.1, "highest_NQR_line_MHz": 4.1}, "Br": {"Vzz_1e21_V_per_m2": 11.9, "asymmetry": 0.07, "Vzz_axis": "towards a neighbouring Hf", "isotope": "79Br", "quadrupole_coupling_size_MHz": 89.1, "highest_NQR_line_MHz": 44.6}}}, "ground_state": {"method": "r²SCAN+rVV10", "program": "dft", "energy_above_hull_meV_per_atom": 0, "magnetic_order": "none"}, "notes_on_the_results": {"notes": ["Among the atoms of Br, Vzz lies along 6 different directions.", "By Löwdin's projections, Br's p orbital along the axis of Vzz holds 1.73 electrons, and the two across it 1.86 each on average. These counts move charge from anions to cations, so they compare only between sites with like neighbours, and to about 0.03 electron. In our tests an imbalance of under 0.2 electron followed the gradient poorly."]}, "run_times": {"this_property": ["r²SCAN+rVV10 single point with electric field gradients (18 atoms, 108 k-points): 12 s on 16 vCPUs (Intel Xeon).", "r²SCAN+rVV10 single point (18 atoms, 108 k-points): 18 s on 16 vCPUs (Intel Xeon).", "Together these used 8.0 vCPU-minutes."]}}